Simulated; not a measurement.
{"material": "amorphous Ge₁₅S₄₀Te₂₉Se₁₆", "nominal_atomic_percent": {"Ge": 15.0, "S": 40.0, "Se": 16.0, "Te": 29.0}, "how_its_cells_were_made": "A learned potential (a NEP) cooled 6 melts of about 100 atoms (starting temperature 1200 K) at 0.7 K/ps, under 0.3 GPa, and another, PET-MAD, annealed them. VASP, in r²SCAN+rVV10 without spin, then relaxed each glass's atoms and volume at 0 K. The melts were cooled under a load, which was chosen to bring six trial glasses near their measured densities. So fast a quench leaves more disorder than a real glass has, and the composition may really crystallise or unmix.", "cell": "Number 3 of 6. One cell's values scatter about the glass's.", "atoms_in_the_cell": {"Ge": 15, "S": 40, "Se": 16, "Te": 29}, "structure": {"method": "A learned potential's quench, last relaxed in r²SCAN+rVV10 by our DFT code.", "cubic_cell_side_angstrom": 14.504, "positions_angstrom": {"Ge": [[1.9, 5.87, 0.13], [2.85, 0.19, 1.95], [11.43, 13.27, 11.38], [10.5, 10.19, 12.63], [0.27, 14.14, 4.42], [13.46, 10.69, 10.82], [14.47, 5.79, 5.77], [7.88, 12.24, 7.2], [14.49, 8.09, 0.35], [12.42, 10.06, 1.03], [11.0, 4.67, 10.83], [2.9, 11.94, 4.14], [5.42, 10.24, 6.06], [11.11, 1.65, 10.78], [4.18, 11.58, 0.85]], "S": [[0.05, 10.32, 0.39], [7.75, 13.92, 8.68], [1.75, 7.14, 6.21], [1.42, 0.2, 6.19], [12.73, 11.24, 8.87], [3.95, 13.87, 3.7], [9.47, 3.11, 10.22], [9.36, 14.48, 3.2], [6.73, 10.94, 4.36], [0.9, 9.64, 11.1], [6.53, 10.67, 7.99], [4.53, 0.92, 9.02], [12.31, 7.84, 0.73], [1.24, 7.05, 1.89], [1.13, 8.89, 5.3], [9.98, 11.56, 6.72], [8.69, 0.88, 7.62], [8.55, 2.96, 2.45], [0.79, 7.03, 13.06], [2.62, 13.14, 0.34], [12.26, 10.58, 3.18], [3.6, 11.54, 6.24], [4.11, 6.13, 14.13], [12.76, 7.08, 5.17], [10.52, 5.24, 12.97], [12.21, 9.08, 11.8], [11.42, 14.42, 9.45], [12.55, 14.28, 4.91], [4.53, 7.94, 0.48], [10.89, 11.31, 0.01], [10.6, 0.13, 1.6], [0.69, 11.99, 3.92], [9.49, 8.5, 2.01], [9.75, 11.79, 11.24], [11.36, 6.35, 9.43], [6.08, 12.76, 1.25], [7.58, 2.84, 13.47], [14.09, 4.56, 7.63], [13.38, 12.55, 12.11], [10.81, 0.51, 12.68]], "Se": [[8.71, 8.68, 12.92], [0.41, 4.15, 4.11], [4.97, 0.92, 6.85], [12.08, 4.18, 1.93], [7.55, 1.0, 2.34], [4.21, 1.99, 1.23], [3.49, 10.2, 2.66], [8.14, 5.86, 6.63], [7.36, 8.43, 1.47], [11.39, 3.53, 4.93], [5.66, 12.71, 12.05], [12.9, 3.24, 10.81], [0.64, 0.93, 2.46], [1.21, 3.57, 0.25], [5.2, 7.92, 6.5], [7.0, 13.0, 5.12]], "Te": [[10.42, 2.54, 0.9], [4.39, 9.89, 13.37], [7.0, 2.5, 6.62], [13.81, 6.25, 9.34], [6.28, 5.15, 10.25], [13.3, 4.02, 14.12], [6.77, 6.42, 2.95], [14.42, 13.2, 7.68], [10.33, 9.3, 7.53], [6.76, 1.88, 11.34], [2.58, 6.02, 9.63], [2.24, 1.82, 9.25], [2.54, 3.12, 5.09], [4.57, 4.84, 8.09], [8.2, 8.81, 10.38], [9.85, 10.4, 3.56], [2.0, 12.79, 9.38], [7.46, 12.43, 13.81], [12.62, 1.76, 6.3], [9.2, 7.88, 5.37], [2.11, 10.07, 9.05], [4.42, 6.97, 4.26], [9.85, 3.98, 7.0], [8.1, 5.19, 13.22], [2.3, 3.7, 11.19], [4.3, 3.87, 3.17], [13.43, 9.13, 6.39], [4.69, 0.54, 12.5], [5.67, 7.86, 10.5]]}}, "density": {"method": "The volume that VASP's r²SCAN+rVV10 gave after the learned potential's quench.", "known_error": "It was about 4% under the measured density in 32 chalcogenide glasses and films.", "g_per_cm3": 3.99}, "thermal_conductivity": {"method": "Calculated by the harmonic theory of Allen and Feldman, in r²SCAN+rVV10 without spin, by our plane-wave PAW DFT code. That relaxed the cell's atoms again at its volume, to 0.003 eV/Å, and found its force constants by perturbation theory, at 300 eV and Γ. They were interpolated to 4×4×4 wavevectors, with the long-ranged forces of the Born charges. A mode's diffusivity sums its couplings to the others by the heat flux, and we gave that sum's delta function a Gaussian's standard deviation of 0.44 meV, which is four spacings of the lower half of the modes. The modes have Bose–Einstein statistics, and the structure is frozen at every temperature. Anharmonicity, the long free paths of sound waves, any electrons' heat and a film's interfaces are left out.", "known_error": "It usually reads low, and it failed its check on changes. For about 35 chalcogenide glasses and films at room temperature, it gave a median of about 0.75 of the measured value, and 0.6 to 1.15 for eight in ten. Most bulk selenides read about 0.7, as did Ge₂Sb₂Te₅, the best-measured film, while one laboratory's films and two Te-rich glasses mostly read high. It followed the changes among bulk Ge–Ga–Se glasses, but among like tellurides it did worse than assuming none. Other temperatures are unchecked, and many such glasses soften or crystallise below 600 K.", "at_300_k_w_per_m_k": 0.129, "along_x_y_and_z_at_300_k_w_per_m_k": [0.132, 0.146, 0.107], "by_temperature_w_per_m_k": {"100 K": 0.117, "150 K": 0.123, "200 K": 0.126, "250 K": 0.128, "300 K": 0.129, "400 K": 0.129, "500 K": 0.13, "600 K": 0.13}}, "dielectric_response": {"method": "Perturbation theory in r²SCAN+rVV10 by our DFT code, on one shifted k-point, with the ions' part from the harmonic modes at Γ. One soft mode can dominate that part in a cell.", "known_error": "These weren't checked against measurements, and defect levels in a quenched cell's gap can inflate them. In 99 chalcogenide cells the electronic constant was a median 6% above that of a method in VASP, and the static one 9%. In this cell, the program warned that the k-points may be too few for this response.", "electronic_dielectric_constant": 7.84, "static_dielectric_constant": 11.9, "mean_born_charges_e": {"Ge": 2.59, "S": -1.2, "Se": -0.75, "Te": 0.73}}, "run_times": ["r²SCAN+rVV10 relaxation, perturbation theory with a field and Allen–Feldman sums in our DFT code (100 atoms): 882 s on 16 vCPUs (AMD EPYC)."]}